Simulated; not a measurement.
{"title": "A matched pair for the selective deposition of Al₂O₃: AlCl₃, with no inhibitor, on Cu(111) and on SiO₂", "precursor": "AlCl₃ [aluminium trichloride]", "series": ["Selective deposition: AlCl₃ [aluminium trichloride], with no inhibitor, on two surfaces. The first is each member in turn, and the second is amorphous SiO₂ with 4.1 OH per nm²", "Selective deposition: each precursor, with no inhibitor, on two surfaces. The first is bare Cu(111), and the second is amorphous SiO₂ with 4.1 OH per nm²"], "method": "Plane-wave PAW DFT, on periodic slabs. Learned potentials quenched any glass and proposed the poses and paths, and r²SCAN+rVV10 refined the lowest, so it gives the structures, bond lengths and charges. The other functionals' energies are single points on those structures, with hybrids only where the slab has a gap. A lower pose or path may exist, and only a few sorts of first reaction were searched.", "known_errors": "Such calculations failed our test of whether they predict a measured selectivity. A kinetic rule, which we fixed beforehand, turned their energies into a call of growth on one surface, on the other, or with no selectivity. It was right for 22 of 50 published cases (44%), where always saying “no selectivity” is right for 25. Of the 25 selective cases it got 6 and had 3 backwards, and it called 9 of the other 25 selective. Where all the functionals agreed it was right for 19 of 38. On 24 further cases it got 11, as does that same guess. This tests the slabs, the energies and that rule together, and says nothing of any one energy's accuracy. The simpler comparisons of rates that are given here weren't tested themselves, and neither they nor the methods' agreement should be read as a forecast of whether or where a film grows. Each surface is one small, ideal patch, which is taken to stay as it is. A rate is that of the most reactive site that was found, however scarce, so a face with few such sites can seem as reactive as one with many. Steps, grain boundaries, dirt, later reactions, the precursor's decomposition in the gas and the growth of nuclei are left out, so a ratio of first steps' rates isn't a film's selectivity. This method's transition states missed our check against measurements: r²SCAN+rVV10 put 18 of 19, mostly of small molecules on silicon and metals, lower against the gas than experiments do, and was off by 0.38 eV on average (76% of their mean size, or 3.7 decades in a rate at 250 °C), and rev-vdW-DF2 by 0.30 eV (59%). A second check judged r²SCAN+rVV10's mean errors by pass marks that we fixed beforehand. Its measurements are mostly of small molecules, and its desorptions mostly of weakly bound ones, near 200 K. The 55 free-energy barriers to desorption from metals were 22% off, mostly too high, which passes, but is no better than guessing one value for all (rev-vdW-DF2 was 30% off, mostly too low, and misses). Without Au and Ag r²SCAN+rVV10's error is 32%, which would miss. The 31 on bare oxides and graphite were 18% off, which passes (rev-vdW-DF2 was 29% off, and misses). The 20 prefactors of desorption were 1.5 decades off, mostly too high, which only just passes, but is no better than guessing one value for all. The 16 free-energy barriers to a first reaction on metals were 26% off, mostly too low, which misses (rev-vdW-DF2 was 26% off, mostly too low, and misses). The 14 free-energy barriers to a layer's decomposition on metals were 51% off, mostly too high, which misses, and is no better than guessing one value for all (rev-vdW-DF2 was 50% off, and misses). The worst was four times too high, in a perfect layer that left its fragments no free site, and 3 more layers gave no value. The 10 chances that a precursor reacts at a collision were 4.2 decades off, too high in 8, which misses, and is no better than guessing one value for all (rev-vdW-DF2 was 4.0 decades off, too high in 8, and misses). About half of those references are our estimates from the dose that saturates a face, whereas the calculation is for its best site. The 12 chances that H₂ or CH₄ reacts at a collision with a metal were 1.6 decades off, too high in 12, which passes (rev-vdW-DF2 was 1.0 decades off, too high in 10, and passes). The 43 full layers' densities were 27% off, which misses. On metals the outcome was right for 42 of 43 molecules that react on heating, and 18 of 27 that leave whole, which misses. Another 5 of its slowest cases hadn't ended. No rate was checked for a precursor of Mo, Ru or Hf, on a native oxide, or for any precursor on a layer. The SiO₂ slab isn't in its lowest form. The values here count from the slab as it was prepared, unless they say otherwise.", "definitions": "Energies are electronic ones, in eV, with no zero-point term. A binding energy, a top and a reaction energy count from the surface and the molecule apart, and are negative where they lie lower. A reaction's top is its highest saddle, or what stands in for one, and its products may lie higher still. Its barrier is that top above the whole molecule's bound state, as it's given. No barrier was searched between that state and the gas or a path's start, so the desorption barrier is taken as the binding's size. A reaction's values are those of the site where its path was followed, and its product may lie lower at another. A table of the fastest reaction's rates takes each method's own fastest at each temperature. A star marks what is bound to the surface, and ·H a molecule or ligand that has taken up a hydrogen.", "rates": {"about": "Rates are by transition-state theory, from each named method's energies on r²SCAN+rVV10's structures, with a value for each temperature. The spread is the range of the methods' logarithms. rev-vdW-DF2 and optB88-vdW are close kin, so their agreement shows little. Gases are ideal, with their translation, rigid rotation, symmetry number and spin. Calculated vibrations are r²SCAN+rVV10's harmonic ones, of the whole molecule and of the surface's light atoms that it engages. A small imaginary one counts as real, and any under 50 cm⁻¹ is raised to that. Every site is taken to cover 0.2 nm², to match the calculated one, to ignore its neighbours and to trap each molecule that strikes it while it's empty. Desorption follows from that by detailed balance. “At once” marks a constant over kT/h, about 10¹³ s⁻¹, where this theory fails and no spread is given. A reaction's rate is how fast an unreacted site is converted for good, if that were its only reaction. A product can fall back until its by-product leaves, or until a further step uses it up, which is assumed to take a second. Only the time that a site spends unreacted is counted, so a rate can exceed that step's. The rate includes the wait for a molecule, so it can't exceed the collisions, and methods that all reach that limit may still differ on the barrier. Tunnelling, other conformers and a weakly bound molecule's free gliding are left out, so the spread isn't the whole error. These are single steps on an ideal face, and not rates of growth.", "celsius": [150, 250, 350], "pressures_Pa": {"precursor": 10}}, "surfaces": {"Cu(111)": {"is": "bare Cu(111)", "work_function_eV": {"r²SCAN+rVV10": 4.93}}, "SiO₂": {"is": "amorphous SiO₂ with 4.1 OH per nm²", "note": "This is one patch of 1.5 nm² of one glass, whose sites differ from each other and from other patches'. It has strained small rings, and hollows about 5 Å deep.", "its_form_here": "These are the values of another form of the surface, 0.02 eV below the prepared one in r²SCAN+rVV10, to which it relaxed once a molecule was taken off.", "slab's_band_edges_from_the_vacuum_eV": {"r²SCAN+rVV10": {"highest_filled": -7.92, "lowest_empty": -1.73}, "HSE06-D3(BJ)": {"highest_filled": -8.86, "lowest_empty": -1.54}}}}, "precursor_on_the_clean_surfaces": {"Cu(111)": {"cell": "0.88 nm², 64 atoms before the gas, 4×4 k-points and 510 eV", "whole_molecule": {"held_by": "3 bonds between its Al and the face's Cu and 2 bonds between its Cl and the face's Cu", "shortest_distances_Å": {"its Al to the face's Cu": 2.48, "its Cl to the face's Cu": 2.54}, "its_most_stretched_bond": "Al–Cl, by 6%", "bader_charge_of_the_bound_molecule_e": -0.02, "binding_energy_eV": {"r²SCAN+rVV10": -1.62, "rev-vdW-DF2": -1.23, "optB88-vdW": -1.27, "spread": "0.39 eV (24%)"}, "vibrations": "calculated", "desorption": {"log10_prefactor_per_second_at_250_C": 15.9, "log10_rate_constant_per_second": {"r²SCAN+rVV10": [-2.1, 1.3, 3.7], "rev-vdW-DF2": [2.4, 5.0, 6.8], "optB88-vdW": [2.0, 4.7, 6.5], "spread": [4.5, 3.7, 3.1]}}}, "fastest_reaction_by_r²SCAN+rVV10_at_250_C": {"equation": "AlCl₃ → AlCl₂* + Cl*", "doubts": ["Some of these results are doubtful; see the notes after them."], "sort": "scission of its Al–Cl bond", "lengths_at_its_top_Å": {"Al–Cl, parting": 3.51}, "bader_charge_of_the_gas's_atoms_at_its_end_e": -0.06, "barrier_eV": {"r²SCAN+rVV10": 0.18, "rev-vdW-DF2": 0.21, "optB88-vdW": 0.24, "spread": "0.06 eV (33%)"}, "top_eV": {"r²SCAN+rVV10": -1.44, "rev-vdW-DF2": -1.02, "optB88-vdW": -1.03, "spread": "0.42 eV (29%)"}, "reaction_energy_eV": {"r²SCAN+rVV10": -1.57, "rev-vdW-DF2": -1.11, "optB88-vdW": -1.1, "spread": "0.47 eV (30%)"}, "vibrations": "calculated", "log10_prefactor_per_second_at_250_C": 12.5, "notes_on_the_results": {"doubts": ["By r²SCAN+rVV10 at 250 °C its product mostly falls back, so its rate rests on the assumed further step, and would be higher if that is quicker, as when its parts move apart on the metal or one of them desorbs."]}}, "log10_rate_of_the_fastest_reaction_per_site_per_second": {"r²SCAN+rVV10": [-0.4, -0.3, -0.3], "rev-vdW-DF2": [-1.2, -1.8, -3.3], "optB88-vdW": [-1.8, -2.0, -3.4], "spread": [1.4, 1.7, 3.1]}}, "SiO₂": {"cell": "1.45 nm², 101 atoms before the gas, 1×1 k-points and 540 eV", "whole_molecule": {"held_by": "1 bond between its Al and the face's O and 1 hydrogen bond between its Cl and the face's H", "shortest_distances_Å": {"its Al to the face's O": 1.85, "its Cl to the face's H": 2.28}, "its_most_stretched_bond": "Al–Cl, by 4%", "bader_charge_of_the_bound_molecule_e": 0.02, "binding_energy_eV": {"r²SCAN+rVV10": -1.88, "rev-vdW-DF2": -1.67, "optB88-vdW": -1.81, "HSE06-D3(BJ)": -1.91, "ωB97M-V": -1.79, "spread": "0.24 eV (13%)"}, "vibrations": "calculated", "desorption": {"log10_prefactor_per_second_at_250_C": 17.2, "log10_rate_constant_per_second": {"r²SCAN+rVV10": [-4.3, -0.2, 2.6], "rev-vdW-DF2": [-1.8, 1.8, 4.3], "optB88-vdW": [-3.5, 0.5, 3.1], "HSE06-D3(BJ)": [-4.7, -0.5, 2.3], "ωB97M-V": [-3.3, 0.7, 3.3], "spread": [2.9, 2.3, 2.0]}}}, "fastest_reaction_by_r²SCAN+rVV10_at_250_C": {"equation": "O–H* + AlCl₃ → O–AlCl₂* + HCl", "sort": "exchange of its Cl with the face's O–H", "lengths_at_its_top_Å": {"O–H, parting": 1.37, "H–Cl, forming": 1.43, "Al–O, forming": 1.78}, "barrier_eV": {"r²SCAN+rVV10": 0.68, "rev-vdW-DF2": 0.69, "optB88-vdW": 0.73, "HSE06-D3(BJ)": 0.77, "ωB97M-V": 0.75, "spread": "0.09 eV (13%)"}, "top_eV": {"r²SCAN+rVV10": -1.2, "rev-vdW-DF2": -0.98, "optB88-vdW": -1.09, "HSE06-D3(BJ)": -1.14, "ωB97M-V": -1.04, "spread": "0.22 eV (18%)"}, "reaction_energy_with_the_by_product_in_the_gas_eV": {"r²SCAN+rVV10": -0.86, "rev-vdW-DF2": -0.7, "optB88-vdW": -0.81, "HSE06-D3(BJ)": -0.85, "ωB97M-V": -0.87, "spread": "0.17 eV (20%)"}, "the_same_with_the_product_settled_to_a_lower_form_which_the_rates_do_not_use_eV": {"r²SCAN+rVV10": -1.38, "rev-vdW-DF2": -1.22, "optB88-vdW": -1.32, "HSE06-D3(BJ)": -1.36, "ωB97M-V": -1.35, "spread": "0.16 eV (12%)"}, "desorption_barrier_of_the_by_product_eV": {"r²SCAN+rVV10": 0.35, "rev-vdW-DF2": 0.29, "optB88-vdW": 0.31, "HSE06-D3(BJ)": 0.31, "ωB97M-V": 0.27, "spread": "0.08 eV (23%)"}, "vibrations": "calculated", "log10_prefactor_per_second_at_250_C": 11.8}, "log10_rate_of_the_fastest_reaction_per_site_per_second": {"r²SCAN+rVV10": [4.1, 4.3, 4.3], "rev-vdW-DF2": [4.2, 4.3, 4.3], "optB88-vdW": [4.0, 4.3, 4.3], "HSE06-D3(BJ)": [3.6, 4.3, 4.3], "ωB97M-V": [3.9, 4.3, 4.3], "spread": [0.6, 0.0, 0.0]}}}, "comparison": {"about": "These are calculated steps on ideal slabs, and no forecast of whether or where a film grows, even where the methods agree. A rule that we built on such steps called 22 of 50 published cases of selective deposition rightly (44%), where always saying “no selectivity” gets 25. What follows comes from the same states as the rates above. The precursor's uptake is how often an empty site gains it for at least a second. Where the bound molecule stays that long, every collision is assumed to count, less any that a calculated saddle before that state turns back. Otherwise it's the collisions times the chance of its likeliest reaction that leaves its central atom there. It has a range where a product can fall back or carry that atom off, or where the whole molecule, if it ignored its neighbours, would fill most sites but leaves within a second, as the further step that uses that state up takes a second or no time. Where r²SCAN+rVV10 has a by-product leave within that second, its calculated exit is the further step, and gives no range.", "log10_of_the_precursor's_uptake_on_Cu(111)_over_that_on_SiO₂": {"r²SCAN+rVV10": [0.0, "-1.7 to 0.0", "-3.9 to 0.0"], "rev-vdW-DF2": ["-3.7 to 0.0", "-6.0 to 0.0", "-7.6 to 0.0"], "optB88-vdW": ["-3.8 to 0.0", "-6.1 to 0.0", "-7.6 to 0.0"], "spread": [3.8, 4.4, 3.7]}, "at_250_C": "By r²SCAN+rVV10, on Cu(111) the precursor is taken up by reacting (AlCl₃ → AlCl₂* + Cl*), at about 10^3 s⁻¹, or at about 10^4 s⁻¹ if the whole molecule, which fills most sites but leaves within a second, is used up at once. On Cu(111) that uptake is an empty site's, but most sites hold the whole molecule, and so react at about 10^0 s⁻¹. On SiO₂ the precursor binds by 1.9 eV and stays, and is assumed to be taken up at every collision, which is an upper limit, as any barrier on its way in is left out. Its calculated uptake is left undecided between the two by all 3 methods. It's over 1 s⁻¹ on both by r²SCAN+rVV10."}, "run_times": {"about": "Measured hours of all the calculations that this pair draws on, most of which other records share. A card is a GPU.", "programs": ["dft", "dft", "PET-MAD-S 1.6.0", "simple-dftd3 1.7"], "r²SCAN+rVV10": {"core_hours": 154.94}, "rev-vdW-DF2": {"core_hours": 11.41}, "optB88-vdW": {"core_hours": 12.66}, "HSE06-D3(BJ)": {"core_hours": 12.33}, "ωB97M-V": {"core_hours": 33.66, "card_hours": 0.01}, "searches, and other runs": {"core_hours": 42.84, "card_hours": 0.04}}}